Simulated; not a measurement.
{"formula": "Y3Ir2PtSn3", "space_group": "P-62m", "property": "electric field gradients and quadrupole couplings", "method": {"name": "r²SCAN", "program": "dft", "known_error": "These runs use's own PAW data, which differ from the ground state's."}, "notes": ["The gradients are for atoms at rest. Vzz is the tensor's principal value of largest size. A coupling is the size of eQVzz/h, for the isotope's tabulated quadrupole moment Q (Stone, IAEA, INDC(NDS)-0833, 2021).", "Spin–orbit coupling is left out, which can move the gradients at and beside Ir, Pt and Sn. In our tests it moved some heavy elements' by next to nothing, and Bi's in Bi₂Se₃ by over half.", "We haven't compared a gradient at Pt with measurement, so the known error doesn't cover it."], "caution": "Some of these results are doubtful; see the notes after them.", "values": {"sites": {"Y": {"Vzz_1e21_V_per_m2": 4.15, "asymmetry": 0.59}, "Ir": {"Vzz_1e21_V_per_m2": 42.9, "asymmetry": 0.0, "Vzz_axis": "along c", "isotope": "191Ir", "quadrupole_coupling_size_MHz": 847, "highest_NQR_line_MHz": 424}, "Pt": {"Vzz_1e21_V_per_m2": 7.7, "asymmetry": 0.0}, "Sn": {"Vzz_1e21_V_per_m2": -10.2, "asymmetry": 0.11}}}, "structure": {"cell": {"a": 7.477, "c": 3.95}, "sites": [["Y", "3f", 0.4057, 0, 0], ["Ir", "2d", "1/3", "2/3", 0.5], ["Pt", "1a", 0, 0, 0], ["Sn", "3g", 0.7359, 0, 0.5]], "relaxed_in": "r²SCAN", "starting_structure": "a calculated one from the Open Quantum Materials Database"}, "ground_state": {"method": "r²SCAN", "program": "dft", "energy_above_hull_meV_per_atom": 37, "magnetic_order": "none"}, "notes_on_the_results": {"notes": ["By Löwdin's projections in the DFT code, Ir's d orbitals hold 8.21 electrons, and dxy + dx²−y² − (dxz + dyz)/2 − dz² is −0.03, with z along the axis of Vzz. These counts move charge from anions to cations, so they compare only between sites with like neighbours, and to about 0.03 electron. A positive imbalance makes Vzz more positive, but uneven p orbitals, which aren't counted, often outweigh it.", "The gradient at Pt is what is left of large parts that cancel.", "The gradient at Ir is less sure than the known error says.", "At Y, Pt and Sn, a coarser mesh of k-points may change the gradient by up to a quarter, or by 0.04 × 10²¹ V/m² where it is small."]}, "run_times": {"this_property": ["r²SCAN single point with electric field gradients (9 atoms, 2,541 k-points): 2.8 min on 4 vCPUs (Intel Xeon).", "r²SCAN single point with electric field gradients on a coarser k-mesh as a check (9 atoms, 1,296 k-points): 50 s on 4 vCPUs (Intel Xeon).", "r²SCAN single point (9 atoms, 637 k-points): 36 s on 4 vCPUs (AMD EPYC).", "Together these used 17 vCPU-minutes."]}}